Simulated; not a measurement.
{"formula": "MgSe2O5", "space_group": "Pbcn", "property": "point defect", "of": {"defect": "Li on Mg's site"}, "method": {"name": "HSE06 supercell at one k-point, with the atoms held where r²SCAN left them after a search in PBEsol, and corrected for its size", "program": "VASP 6.6.1, with our DFT code for the band gap and the permittivities, and pydefect 0.10.1 for the correction", "known_error": "Only two deep acceptors' levels were checked, which were 0.06 and 0.13 eV deeper than measured."}, "notes": ["Charges from +1 to −1 were calculated, in a supercell of 128 atoms whose images lie 12.4 Å apart. There, at one mean-value k-point, away from Γ, VASP relaxed nine defect structures with PBEsol, and then, with r²SCAN, the best at each charge that the defect held. A relaxation stops, often at its first step in the second functional, once it is predicted to gain under 4 meV more in the first or 8 meV in the second, and that gain is counted. One that runs out of steps may have up to 50 meV left. The size correction (after Kumagai and Oba) uses a static permittivity of 6.8 to 11.4 by axis.", "Only the nearest neighbours are listed, so longer bonds may be left out.", "The remaining notes are on the crystal's structure and ground state.", "The gap in r²SCAN is typically 20 to 30% too narrow, by our tests."], "caution": "Some of these results are doubtful; see the notes after them.", "structure": {"cell": {"a": 6.825, "b": 10.39, "c": 6.044}, "sites": [["Mg", "4c", 0, 0.0601, 0.25], ["Se", "8d", 0.1329, 0.3456, 0.0304], ["O", "4c", 0, 0.4315, 0.25], ["O", "8d", 0.1576, 0.0679, 0.5477], ["O", "8d", 0.1912, 0.2086, 0.1572]], "relaxed_in": "r²SCAN", "starting_structure": "a calculated one from the Materials Project"}, "values": {"host_band_gap_eV": 4.4, "stable_charges": [0, -1], "transition_levels": [{"charges": "0/-1", "above_valence_band_eV": null, "below_conduction_band_eV": null}]}, "ground_state": {"method": "r²SCAN", "program": "our DFT code", "energy_above_hull_meV_per_atom": 0, "magnetic_order": "none"}, "notes_on_the_results": {"notes": ["VASP then ran HSE06 on two of the defect's structures and on the perfect cell, with the atoms held. Those are the states that were stable in r²SCAN or might become so, and the hybrid hasn't tested any other charge. The valence-band top is the perfect cell's highest level, moved by r²SCAN's step from its k-point to the true top, and the gap of 4.4 eV is HSE06's by our DFT code.", "A carrier is widely spread in the hybrid. In so small a cell its exchange with itself and the size correction then make its level too deep, so that isn't settled. In our tests such acceptors came out 0.15 to 0.35 eV deeper than measured.", "As the Fermi level rises through the gap, the defect's charge goes from 0 to −1. (0/−1) isn't settled, and came out 0.21 eV above the valence-band top and 4.18 eV below the conduction-band bottom. No positive state was found to be stable in the gap.", "Counting from the valence-band top, the study from r²SCAN's energies, in the same gap, has (0/−1) not settled.", "At a charge of −1, it has 6 O at 2.12 to 2.16 Å, where Mg had 6 O at 2.10 Å. At a charge of 0, with one unpaired electron, it has 6 O at 2.14 Å, where Mg had 6 O at 2.10 Å.", "At a charge of 0 a carrier has a wide orbital, which in so small a cell gains up to 0.08 eV too much by exchange with itself, so it may be bound that much less. At a charge of 0 the structure wasn't relaxed in the hybrid, and may spread the hole too far in so polar a crystal, so its level may be deeper.", "HSE06 often makes so wide a gap too narrow, by a few tenths of an eV or, in the widest, by over 2 eV, so levels may lie further from one edge or both than is given, and one just inside the true gap may be missed."]}, "run_times": {"this_property": ["Our DFT code, r²SCAN single point (32 atoms, 24 k-points): 16 s on 4 vCPUs (AMD EPYC).", "Our DFT code, HSE06 single point with band energies (32 atoms, 18 k-points, bands at 1 k-point): 92 s on 16 vCPUs (AMD EPYC).", "Our DFT code, r²SCAN single point with band energies (32 atoms, 75 k-points, bands at 4 k-points): 11 s on 16 vCPUs (AMD EPYC).", "Our DFT code, r²SCAN DFPT Γ-point phonons, permittivity and Born charges with their ground state (32 atoms, 24 k-points, further k-points of its own for the field's response): 2.1 min on 16 vCPUs (AMD EPYC).", "pydefect, finite-size charge corrections, 15 runs: 2 to 3 s each on 4 vCPUs (AMD EPYC), summing to 38 s.", "Its runs, timed or not, include those on the perfect crystal, and the semilocal search for the defect's structures."]}}